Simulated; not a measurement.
{"formula": "Ni2Rh6Pt", "space_group": "C2/m", "property": "magnetic ordering temperature, exchange couplings and magnons", "method": {"name": "r²SCAN linear response, with a classical Monte Carlo", "program": "The DFT code and UppASD 6.0.2"}, "notes": ["The spins are turned slightly, with all the electrons free to relax, and the energy is mapped on E = −Σ J e·e over pairs of unit vectors, so a positive J favours parallel spins.", "The model leaves out anisotropy, which can hold a collinear order against a small gain.", "The Curie–Weiss temperature is much rougher than an ordering temperature, and can have the wrong sign where couplings compete.", "A coupling's neighbours are the number of such pairs that an atom of its first site has, on average.", "An element's sites are numbered as they come in the structure.", "The values leave out spin–orbit coupling.", "The remaining notes are on the crystal's structure and ground state.", "r²SCAN can give a metal moments that are too large, or that the real one lacks, and can choose the wrong order."], "caution": "Some of these results are doubtful; see the notes after them.", "structure": {"cell": {"a": 11.497, "b": 2.676, "c": 8.034, "beta": 103.56}, "sites": [["Ni", "4i", 0.3338, 0, 0.7777], ["Rh", "4i", 0.0029, 0, 0.335], ["Rh", "4i", 0.3296, 0, 0.1151], ["Rh", "4i", 0.3294, 0, 0.4409], ["Pt", "2a", 0, 0, 0]], "relaxed_in": "r²SCAN", "starting_structure": "a calculated one from the Alexandria database"}, "values": {"curie_temperature_K": null, "mean_field_temperature_K": null, "curie_weiss_temperature_K": 317, "model_keeps_the_order": false, "magnon_bandwidth_meV": null, "mean_spins_with_what_they_induce_μB": {"Ni": 0.98, "Rh1": 0.34, "Rh2": 0.45, "Rh3": 0.34}, "chief_couplings": [{"pair": "Ni–Rh2", "distance_Å": 2.61, "neighbours": 2, "J_meV": 12.5}, {"pair": "Ni–Rh2", "distance_Å": 2.72, "neighbours": 1, "J_meV": 7.4}, {"pair": "Rh3–Rh3", "distance_Å": 2.61, "neighbours": 2, "J_meV": 2.3}, {"pair": "Ni–Rh3", "distance_Å": 2.62, "neighbours": 2, "J_meV": 8.7}, {"pair": "Ni–Rh3", "distance_Å": 2.69, "neighbours": 1, "J_meV": 5.6}, {"pair": "Rh2–Rh3", "distance_Å": 2.62, "neighbours": 1, "J_meV": 8.2}, {"pair": "Ni–Rh1", "distance_Å": 2.63, "neighbours": 2, "J_meV": 9.2}, {"pair": "Ni–Rh1", "distance_Å": 4.61, "neighbours": 2, "J_meV": 2.3}, {"pair": "Ni–Rh1", "distance_Å": 4.61, "neighbours": 2, "J_meV": 1.2}, {"pair": "Rh2–Rh2", "distance_Å": 2.64, "neighbours": 2, "J_meV": 3.6}, {"pair": "Ni–Ni", "distance_Å": 2.68, "neighbours": 2, "J_meV": 9.2}]}, "ground_state": {"method": "r²SCAN", "program": "dft", "energy_above_hull_meV_per_atom": 45, "magnetic_order": "ferromagnetic"}, "notes_on_the_results": {"notes": ["In this calculation it is a metal. The moment on Pt (0.22 μB) counts as induced, and not as a spin. Induced moments are by Hirshfeld's partitioning.", "All of one atom's couplings add up to: Ni +129, Rh1 +42.1, Rh2 +58.8, Rh3 +41.0 meV. The model fades them out between 12 and 24 Å, and each sum is of the faded ones, though the chief couplings are given whole. Couplings that aren't listed change these sums markedly.", "Cooled in UppASD, the model ends in a spiral with a period of about 33 Å, 0.29 meV per spin below this order. That gain is 0.9% of the cooled state's energy. In that state the Ni–Rh2 pairs at 8.03 Å that are parallel in this order have a mean cosine of −0.18, and the Ni–Ni pairs at 9.57 Å that are parallel in this order have a mean cosine of −0.07.", "In a classical Monte Carlo (UppASD) the cooled state orders at 210 K, against 324 K in mean field. Since that state isn't the collinear order that was calculated, neither of its temperatures is given as a value. Couplings from small turns may not hold so far from the calculated order, so they suggest only that turning some spins would lower it. Moments this small change their size as they turn, which the model leaves out, so the temperatures may be wrong by a factor of two or more.", "The response is on a k-mesh of 800 points, with a smearing of 0.1 eV.", "A metal's distant couplings converge slowly. In our test on 142 metals of up to 16 atoms, by the force theorem, a k-mesh 1.5 times as fine, with the couplings faded out by 36 Å, changed the mean-field temperature by a median 1%. It changed those stiffnesses and magnon speeds that we would give as values by a median 3%, and one in ten by over 14%, and it reversed the order's stability against small turns in 9 of the metals."]}, "run_times": {"this_property": ["r²SCAN single point (9 atoms, 120 k-points, spin-polarised, light settings): 22 s on 4 vCPUs (Intel Xeon).", "r²SCAN single point with exchange couplings (9 atoms, 800 k-points, spin-polarised): 40 min on 16 vCPUs (Intel Xeon).", "UppASD, classical Heisenberg Monte Carlo temperature scan with the model's ground state (8 spins and 15,239 couplings per cell, supercells of some thousands of spins): 62 min on 4 vCPUs (AMD EPYC).", "Together these used 15 vCPU-hours."]}}